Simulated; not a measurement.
{"formula": "Mn2NiPtN", "space_group": "P4/mmm", "property": "plasma frequency and Fermi velocity", "method": {"name": "r²SCAN", "program": "The DFT code and BoltzTraP2 26.3.1", "known_error": "In our tests on 28 metals, its plasma frequencies missed the measured ones by 13% in the median and were mostly too high, most of all in the magnets Fe and FeSn, at 1.7 and 2.6 times the measured."}, "notes": ["BoltzTraP2 interpolated the bands from 175 irreducible k-points. The sums over the Fermi surface are at 300 K, without spin–orbit coupling. The plasma frequency is Drude's, unscreened. All electrons are taken to have one mean free path λ, which isn't calculated. Correlations that make electrons heavier are left out.", "These are the figures of the magnetic order that is given, and can change much with that order.", "The remaining notes are on the crystal's structure and ground state.", "r²SCAN can give a metal moments that are too large, or that the real one lacks, and can choose the wrong order.", "r²SCAN's large moments on Mn made several metals' volumes over 5% too large in our tests."], "values": {"plasma_frequency_eV": 4.04, "rms_fermi_velocity_1e5_m_per_s": 5.04, "resistivity_times_mean_free_path_1e-16_ohm_m2": 15.6, "lowest_plasma_frequency_eV": 3.35, "highest_plasma_frequency_eV": 5.15, "resistivity_times_mean_free_path_along_best_axis_1e-16_ohm_m2": 9.77, "resistivity_times_mean_free_path_along_worst_axis_1e-16_ohm_m2": 22.4}, "structure": {"cell": {"a": 3.952, "c": 3.787}, "sites": [["Mn", "2e", 0, 0.5, 0.5], ["Ni", "1a", 0, 0, 0], ["Pt", "1c", 0.5, 0.5, 0], ["N", "1b", 0, 0, 0.5]], "relaxed_in": "r²SCAN", "starting_structure": "a calculated one from the Alexandria database"}, "ground_state": {"method": "r²SCAN", "program": "dft", "energy_above_hull_meV_per_atom": 0, "magnetic_order": "antiferromagnetic"}, "notes_on_the_results": {"notes": ["The plasma frequency is 3.35 eV in the ab plane and 5.15 along c, with a root mean square of 4.04. On their own k-mesh, these sums have 0.29 states per eV and atom at the Fermi level.", "The resistivity times λ is 22.4 × 10⁻¹⁶ Ω m² in the ab plane and 9.77 along c, with a harmonic mean of 15.6."]}, "run_times": {"this_property": ["r²SCAN single point with band energies, 3 runs (10 atoms, 810 k-points, spin-polarised): from 14 s (bands at 72 k-points) to 32 s (bands at 320 k-points) on 16 vCPUs (AMD EPYC), summing to 66 s.", "BoltzTraP2, band interpolation and Boltzmann transport, 2 runs (10 atoms, 12 bands): 6 s (72 irreducible k-points) and 6 s (175 irreducible k-points) on 4 vCPUs (AMD EPYC).", "Together these used 18 vCPU-minutes."]}}